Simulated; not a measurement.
{"film": "amorphous Al–Sn–Zn oxide (Al:Sn:Zn = 1:2:4)", "defect": "one added H", "series": "Added H atoms in amorphous Al–Sn–Zn oxide (Al:Sn:Zn = 1:2:4), from site to site", "method": "Plane-wave PAW DFT in our DFT code, at the one k-point (¼, ¼, ¼) and at the film's own fixed lattice. r²SCAN found the structures, with the middle of a smooth cutoff at 330 eV in the searches and then at 540 eV. HSE06, DD-PBE0 and HISS are single points at those structures, at 510 eV. DD-PBE0 has 1/ε∞ = 0.287 of exact exchange, by the film's calculated ε∞, and HISS is a double range-separated hybrid. An even number of electrons was relaxed without spin, and then tested for a lower magnetic state in r²SCAN, but in the hybrids only at saddles with a narrow gap. \"HSE06, relaxed\" is no single point, but has each structure converged again in HSE06. At each charge DFT relaxed starting structures about the site, and for a full shell that stayed there a learned potential proposed more. The lowest form at the site was taken, which needn't be the lowest in the cell. Where hops were searched, it then settled, step by step, into any lower minimum that it reaches with its electrons kept, either over less than 0.2 eV or, if that minimum is no hop away, by a way no higher than its lowest hop. Values are for the settled form unless they say otherwise. H was searched throughout one sphere, of radius 3.5 Å about an O, so its forms lie at different places. At +1 it's a hydroxyl. At −1 it was searched as H⁻ on metal, and separately as a hydroxyl beside two electrons that metals trap within 4.2 Å of the H, and a level takes the lower of those in each method unless it says otherwise. That second search mostly began by drawing two metals together as the O between them made way, or by making room for a lone pair on any Sn, Sb or Ge. It had no learned potential, hops or settling, so how fast its form arises is unknown, and charge 0 wasn't started from it. A hop moves an O or H by over 1.5 Å to another site, or changes what an H is bonded to. It keeps any trapped electrons at every minimum and saddle on its way, and in r²SCAN has a barrier back of at least 0.15 eV. Its barrier is r²SCAN's highest saddle over the start, with no zero-point energy or correction for images. Where it has several, those within 0.1 eV of that one were tested too, and some lower ones, as where its prefactor is large. Its rate adds the waiting time over any of them that lengthens the wait by a quarter or more in some method. An untested one may still be the slowest. A rate is along that one way, and counts no time in any minimum but the start. A hop's end may fall further. A single hop may be undone, so these aren't the activation energies of diffusion. Climbing-image nudged elastic bands (NEBs) ran towards the likeliest neighbouring minima. A saddle was sought at each hump, and any that converged was relaxed down both sides, until saddles, or NEBs with no hump, joined the two ends, or a few rounds had run. The lowest hops found are given, with each sort of end in turn. Rates are from harmonic transition-state theory with quantum modes and no thermal expansion, times Skodje and Truhlar's tunnelling factor for a parabolic barrier. A prefactor is one saddle's rate divided by exp(−barrier/kT), so it includes the zero-point energy, which the barrier leaves out. Every method's rate has r²SCAN's prefactor, in which any other mode within 15 cm⁻¹ of zero counts as 15. The modes are the whole cell's, at the lower cutoff. Structures and charges are r²SCAN's. A metal counts as bonded to O and to H within 2.35 and 2.2 Å for Al, 2.6 and 2.35 Å for Sn and 2.5 and 2.25 Å for Zn. A bond to O is broken or made if it passes that by 0.15 Å on both sides. Coordinates are in Å from the O, the vacant site, the H or the middle of two H.", "film's_making": "The film is modelled by 6 cubic and periodic cells of 165 atoms, with no surface and no hydrogen of their own. They're fully oxidised (Al at +3, Sn at +4, Zn at +2), so no cation dopes them, and they have no carriers. A learned potential cooled each from a melt, at 30 K/ps from 1,900 to 700 K, at no pressure. Its cations began mixed at random, and cells so small can't show whether they would separate. r²SCAN relaxed the cells to zero pressure, though a cube keeps a shear stress, mostly of 1 to 2 GPa, and aged them: it put a vacancy (neutral, and +2) or a proton at each O, or a hydride beside each metal atom, relaxed, undid that and relaxed again, and kept forms that were over 0.04 eV lower with no O–O or metal–metal bond. A wider search can still find lower ones. A sputtered or ALD film isn't made so, and its structure may differ.", "known_errors": "A random sample of defects was repeated, across some tens of amorphous oxides of In or Sn with various other cations. At the same structures, 55 r²SCAN barriers differed in VASP by 0.04 eV (root mean square; 5% of their mean). Against the RPA at the same structures, 227 barriers differed by 14% of their mean in r²SCAN, 8% in HSE06, 7% in DD-PBE0 and 18% in HISS (root mean squares). On average r²SCAN's were 7% lower, and HISS's 7% higher. The following tests are of the same methods in amorphous In–Ga–Zn oxides, and not in this film. At 34 sites r²SCAN's search was repeated with twice the effort and another seed. Of their 50 lowest barriers, 37 stayed within 0.05 eV. The rest moved by a median of 24%, and three several-fold, mostly as the defect began in another form. At the full cutoff and with opposite finite differences, 12 hops' r²SCAN prefactors moved by 0.08 of a decade (root mean square; 20%), but the harmonic approximation itself wasn't tested. Converged again in cells eight times as large, in r²SCAN at the lower cutoff, 61 barriers moved by 0.10 eV (root mean square; 12% of their mean), and most where the defect rearranges the film widely. Nine more had saddles whose filled level lay over r²SCAN's conduction edge or within 0.3 eV of it, and at least four of those ionised. Even with their electrons kept at the defect, the nine fell by 25% on average (17% in HSE06 at those structures), and two by over 75%. ", "lab_check": "Nothing that this method gives for defects in this film has been checked against measurements. Against six measured amorphous oxides with Sn or Mg, HSE06's gaps were on average 31% too narrow, and HISS's and DD-PBE0's 12 and 15% off (root mean squares). What follows is of the same method in oxides of In, Ga and Zn alone. We found no measurement of single hops in a film, or of H⁻'s, so only H⁺'s long-range diffusion was tested. For H⁺ in crystalline In₂O₃, HSE06's diffusivity at 450 °C was 6 times the measured one, within our bar of 30 times, but its activation energy was 44% (0.21 eV) too high, which misses our bar of 25%. In amorphous InGaZnO₄, HSE06's diffusivity (a geometric mean of eight cells) was off from four measured ones by a factor of 12 (from the logarithms' root mean square), within the bar of 30, being about 12 times too low at 100 °C and 19 times too high at 400. Its activation energy was 54% (0.44 eV) over the slope through those four, which misses the bar of 25%, and the other methods' were 46 to 68% over. The search was widened after the first comparison, in which HSE06 had a factor of 14 and 61%. The four are from one study, by way of a later paper's figure, of films rich in H whose ratio we took to be 1:1:1, and don't lie on one line: deuterium's slope up to 200 °C is 0.89 eV, and H's from 300 °C is 1.29. In crystalline ZnO, where we set no bar as measured slopes disagree, HSE06's diffusivity at 300 °C was about 85 times two measured ones, which traps may lower. Models of films' anneals and transistors' drift that were built on like calculations have missed their tests against measurements.", "cell": {"atoms": "Al10 Sn20 Zn40 O95", "side_Å": 12.65, "film's_density_g/cm³": 5.56}, "site": "cell 3, site 76, an O that was chosen at random, apart from its cell's others", "charges": [{"charge": "+1", "start": {"hydrogen_is": "a hydroxyl", "hydrogen": [{"nearest_O_Å": 1.012, "next_O_Å": 1.61, "between_those_O_Å": 2.58, "nearest_O's_metals": "Zn at 2.02 Å (4 O), Sn at 2.17 Å (6 O), Sn at 2.28 Å (6 O)", "Bader_charge_e": 0.63}]}, "search": "36 relaxations at neighbouring places, 64 NEBs and 67 saddles", "hops": [{"hop": "the proton moves to another O", "saddles_on_the_way": 3, "H_moves_Å": [1.28], "film's_change": {"furthest_move": "Zn by 0.80 Å", "move_over_0.5_Å": "2 Zn, 4 O and 1 Sn", "bonds_broken": "1 Sn–O and 3 Zn–O", "bonds_made": "1 Zn–O"}, "saddle": {"its_unstable_mode_moves_most": "H", "hydrogen": [{"nearest_O_Å": 1.174, "next_O_Å": 1.29, "between_those_O_Å": 2.41, "nearest_O's_metals": "Al at 1.81 Å (4 O), Sn at 2.02 Å (5 O)", "Bader_charge_e": 0.63}], "atoms_within_3.5_Å_of_the_moving_H_xyz": "H 0.00 0.00 0.00; O -1.05 0.14 0.50; O 1.29 0.03 -0.03; Al -0.27 1.15 1.78; O -0.36 -0.96 -2.04; Sn 1.74 -0.95 -1.78; Sn 1.65 -1.70 1.43; O 0.99 0.20 2.60; Zn 1.96 1.99 -0.08; O 0.60 2.53 1.13; Sn -2.85 -0.12 -0.39; O 1.46 -2.49 -0.48; O -0.17 1.76 -2.49; Zn -1.21 -2.59 -1.48; O -0.05 -2.05 2.51", "imaginary_wavenumber_cm⁻¹": 867}, "end": {"hydrogen_is": "a hydroxyl", "hydrogen": [{"nearest_O_Å": 0.993, "next_O_Å": 1.76, "between_those_O_Å": 2.66, "nearest_O's_metals": "Zn at 2.05 Å (4 O), Sn at 2.05 Å (6 O), Sn at 2.59 Å (6 O)", "Bader_charge_e": 0.62}]}, "end_over_the_start_eV": {"r²SCAN": 0.14, "HSE06": 0.1, "DD-PBE0": 0.05, "HISS": -0.11, "HSE06, relaxed": 0.11}, "barrier_eV": {"r²SCAN": 0.41, "HSE06": 0.41, "DD-PBE0": 0.38, "HISS": 0.28, "HSE06, relaxed": 0.42}, "barrier's_range_across_methods": {"eV": 0.14, "percent_of_their_mean": 37}, "zero-point_change_eV": -0.05, "other_saddles_that_slow_it": [{"over_r²SCAN's_highest_eV": {"r²SCAN": -0.16, "HSE06": -0.16, "DD-PBE0": -0.14, "HISS": -0.03}, "imaginary_wavenumber_cm⁻¹": 74, "zero-point_change_eV": -0.02, "prefactor_THz": {"100 °C": 3.4, "250 °C": 3.0, "400 °C": 2.8}}], "rates": {"100 °C": {"prefactor_THz": 4.6, "log10_of_the_rate_per_second": {"r²SCAN": 7.2, "HSE06": 7.1, "DD-PBE0": 7.5, "HISS": 8.7, "HSE06, relaxed": 7.0}, "range_in_decades": 1.7, "H's_rate_over_D's": 3.9}, "250 °C": {"prefactor_THz": 1.9, "log10_of_the_rate_per_second": {"r²SCAN": 8.4, "HSE06": 8.3, "DD-PBE0": 8.6, "HISS": 9.5, "HSE06, relaxed": 8.2}, "range_in_decades": 1.2, "H's_rate_over_D's": 2.6}, "400 °C": {"prefactor_THz": 1.2, "log10_of_the_rate_per_second": {"r²SCAN": 9.0, "HSE06": 9.0, "DD-PBE0": 9.2, "HISS": 9.9, "HSE06, relaxed": 9.0}, "range_in_decades": 1.0, "H's_rate_over_D's": 2.1}}, "notes": ["Its rates, and H's over D's (in r²SCAN), count the other saddle given too, while the barrier and the prefactor beside them are those of r²SCAN's highest alone. A height over it is from single points at both saddles, as the search left them, with spin tested only at a narrow gap. Relaxed HSE06 takes HSE06's."]}, {"hop": "the proton moves to another O", "saddles_on_the_way": 3, "at_the_highest": "H turns on its O", "H_moves_Å": [2.98], "film's_change": {"furthest_move": "O by 0.52 Å", "move_over_0.5_Å": "1 O"}, "saddle": {"its_unstable_mode_moves_most": "H", "hydrogen": [{"nearest_O_Å": 0.969, "next_O_Å": 2.31, "between_those_O_Å": 2.95, "nearest_O's_metals": "Al at 1.84 Å (4 O), Sn at 2.09 Å (5 O)", "Bader_charge_e": 0.6}], "atoms_within_3.5_Å_of_the_moving_H_xyz": "H 0.00 0.00 0.00; O -0.46 0.85 0.06; O 0.71 -1.16 1.87; Al 0.49 1.97 1.17; Sn -2.20 0.66 -1.08; O 0.50 -0.14 -2.52; Zn -0.34 -1.82 -2.08; Sn 2.47 -1.08 0.92; O 2.69 0.92 -0.52; O 1.76 1.11 2.05; O 2.18 -1.68 -1.00; Zn -0.56 -2.61 1.35; O -0.45 -2.93 -0.56; O -3.16 -0.44 0.36; O -2.44 -1.16 -1.93; Sn 2.60 -0.14 -2.28", "imaginary_wavenumber_cm⁻¹": 410}, "end": {"hydrogen_is": "a hydroxyl", "hydrogen": [{"nearest_O_Å": 1.008, "next_O_Å": 1.65, "between_those_O_Å": 2.64, "nearest_O's_metals": "Sn at 2.09 Å (6 O), Zn at 2.09 Å (5 O), Sn at 2.43 Å (5 O)", "Bader_charge_e": 0.62}]}, "end_over_the_start_eV": {"r²SCAN": 0.36, "HSE06": 0.4, "DD-PBE0": 0.42, "HISS": 0.45, "HSE06, relaxed": 0.41}, "barrier_eV": {"r²SCAN": 0.53, "HSE06": 0.58, "DD-PBE0": 0.58, "HISS": 0.6, "HSE06, relaxed": 0.58}, "barrier's_range_across_methods": {"eV": 0.07, "percent_of_their_mean": 13}, "zero-point_change_eV": -0.02, "other_saddles_that_slow_it": [{"over_r²SCAN's_highest_eV": {"r²SCAN": 0.0, "HSE06": 0.02, "DD-PBE0": 0.05, "HISS": 0.11}, "imaginary_wavenumber_cm⁻¹": 757, "zero-point_change_eV": -0.12, "prefactor_THz": {"100 °C": 120.0, "250 °C": 48.0, "400 °C": 30.0}}], "rates": {"100 °C": {"prefactor_THz": 19.0, "log10_of_the_rate_per_second": {"r²SCAN": 6.1, "HSE06": 5.4, "DD-PBE0": 5.2, "HISS": 4.4, "HSE06, relaxed": 5.3}, "range_in_decades": 1.6, "H's_rate_over_D's": 1.5}, "250 °C": {"prefactor_THz": 20.0, "log10_of_the_rate_per_second": {"r²SCAN": 8.1, "HSE06": 7.5, "DD-PBE0": 7.3, "HISS": 6.8, "HSE06, relaxed": 7.4}, "range_in_decades": 1.3, "H's_rate_over_D's": 1.5}, "400 °C": {"prefactor_THz": 21.0, "log10_of_the_rate_per_second": {"r²SCAN": 9.1, "HSE06": 8.7, "DD-PBE0": 8.5, "HISS": 8.1, "HSE06, relaxed": 8.6}, "range_in_decades": 1.0, "H's_rate_over_D's": 1.5}}, "notes": ["Its rates, and H's over D's (in r²SCAN), count the other saddle given too, while the barrier and the prefactor beside them are those of r²SCAN's highest alone. A height over it is from single points at both saddles, as the search left them, with spin tested only at a narrow gap. Relaxed HSE06 takes HSE06's."]}, {"hop": "the proton moves to another O", "saddles_on_the_way": 1, "H_moves_Å": [1.8], "film's_change": {"furthest_move": "Zn by 0.29 Å"}, "saddle": {"its_unstable_mode_moves_most": "H", "hydrogen": [{"nearest_O_Å": 1.237, "next_O_Å": 1.24, "between_those_O_Å": 2.36, "nearest_O's_metals": "Zn at 2.02 Å (4 O), Sn at 2.12 Å (6 O), Sn at 2.21 Å (6 O)", "Bader_charge_e": 0.6}], "atoms_within_3.5_Å_of_the_moving_H_xyz": "H 0.00 0.00 0.00; O -0.14 -1.22 -0.18; O -0.04 1.11 -0.54; Sn -1.16 -0.26 -1.78; Sn 2.04 -1.44 0.09; O -1.14 -0.45 2.34; O 2.31 -0.01 -1.32; Zn -1.59 2.13 0.00; O -2.64 0.34 -0.48; O 2.04 -0.30 1.78; Sn 1.70 1.96 -1.49; Zn -0.97 -2.96 0.42; Zn 2.04 1.71 1.81; Sn -2.84 -0.61 1.43; O 0.20 -1.03 -3.13", "imaginary_wavenumber_cm⁻¹": 1213}, "end": {"hydrogen_is": "a hydroxyl", "hydrogen": [{"nearest_O_Å": 0.974, "next_O_Å": 2.25, "between_those_O_Å": 2.69, "nearest_O's_metals": "Zn at 1.98 Å (4 O), Sn at 2.22 Å (6 O), Sn at 2.24 Å (6 O)", "Bader_charge_e": 0.6}]}, "end_over_the_start_eV": {"r²SCAN": 0.43, "HSE06": 0.44, "DD-PBE0": 0.43, "HISS": 0.41, "HSE06, relaxed": 0.45}, "barrier_eV": {"r²SCAN": 0.92, "HSE06": 0.97, "DD-PBE0": 0.99, "HISS": 1.08, "HSE06, relaxed": 0.98}, "barrier's_range_across_methods": {"eV": 0.16, "percent_of_their_mean": 16}, "zero-point_change_eV": -0.13, "rates": {"100 °C": {"prefactor_THz": 860.0, "log10_of_the_rate_per_second": {"r²SCAN": 2.5, "HSE06": 1.9, "DD-PBE0": 1.5, "HISS": 0.3, "HSE06, relaxed": 1.7}, "range_in_decades": 2.1, "H's_rate_over_D's": 5.6}, "250 °C": {"prefactor_THz": 190.0, "log10_of_the_rate_per_second": {"r²SCAN": 5.4, "HSE06": 5.0, "DD-PBE0": 4.7, "HISS": 3.8, "HSE06, relaxed": 4.9}, "range_in_decades": 1.5, "H's_rate_over_D's": 3.0}, "400 °C": {"prefactor_THz": 99.0, "log10_of_the_rate_per_second": {"r²SCAN": 7.1, "HSE06": 6.8, "DD-PBE0": 6.6, "HISS": 5.9, "HSE06, relaxed": 6.7}, "range_in_decades": 1.2, "H's_rate_over_D's": 2.3}}}], "notes": ["It also shifts to and from a neighbouring place, over less than 0.2 eV and with too low a barrier back to count as a hop."]}, {"charge": "−1", "start": {"hydrogen_is": "H on metal", "hydrogen": [{"nearest_O_Å": 2.566, "its_metals": "Zn at 1.80 Å (3 O), Sn at 1.83 Å (5 O)", "Bader_charge_e": -0.41}]}, "search": "59 relaxations at neighbouring places, 52 NEBs and 53 saddles", "hops": [{"hop": "H moves among the metals", "saddles_on_the_way": 1, "H_moves_Å": [1.51], "film's_change": {"furthest_move": "O by 1.01 Å", "move_over_0.5_Å": "2 O and 1 Zn", "bonds_broken": "3 Zn–O", "bonds_made": "1 Zn–O"}, "saddle": {"its_unstable_mode_moves_most": "H", "hydrogen": [{"nearest_O_Å": 2.556, "its_metals": "Zn at 1.63 Å (4 O), Zn at 2.15 Å (4 O)", "Bader_charge_e": -0.44}], "atoms_within_3.5_Å_of_the_moving_H_xyz": "H 0.00 0.00 0.00; Zn -0.28 -0.79 1.40; Zn -0.27 0.10 -2.13; O 0.38 -1.67 -1.90; Sn 2.43 0.53 0.87; O 2.41 0.16 -1.12; O 1.24 0.00 2.50; O -0.37 2.76 -0.35; O -1.74 0.07 2.35; O 0.64 -2.66 1.25; O -2.25 0.66 -2.11; O 0.72 1.61 -2.81; O 1.67 2.37 1.64; Sn 0.63 -3.28 -0.68; O -3.16 1.47 0.07", "imaginary_wavenumber_cm⁻¹": 161}, "end": {"hydrogen_is": "H on metal", "hydrogen": [{"nearest_O_Å": 2.531, "its_metals": "Zn at 1.63 Å (4 O), Zn at 1.75 Å (4 O)", "Bader_charge_e": -0.44}]}, "end_over_the_start_eV": {"r²SCAN": 0.21, "HSE06": 0.18, "DD-PBE0": 0.16, "HISS": 0.11, "HSE06, relaxed": 0.2}, "barrier_eV": {"r²SCAN": 0.43, "HSE06": 0.43, "DD-PBE0": 0.44, "HISS": 0.45, "HSE06, relaxed": 0.45}, "barrier's_range_across_methods": {"eV": 0.03, "percent_of_their_mean": 6}, "zero-point_change_eV": -0.04, "rates": {"100 °C": {"prefactor_THz": 26.0, "log10_of_the_rate_per_second": {"r²SCAN": 7.6, "HSE06": 7.6, "DD-PBE0": 7.5, "HISS": 7.3, "HSE06, relaxed": 7.3}, "range_in_decades": 0.3, "H's_rate_over_D's": 1.4}, "250 °C": {"prefactor_THz": 21.0, "log10_of_the_rate_per_second": {"r²SCAN": 9.2, "HSE06": 9.2, "DD-PBE0": 9.1, "HISS": 9.0, "HSE06, relaxed": 8.9}, "range_in_decades": 0.2, "H's_rate_over_D's": 1.2}, "400 °C": {"prefactor_THz": 19.0, "log10_of_the_rate_per_second": {"r²SCAN": 10.1, "HSE06": 10.0, "DD-PBE0": 10.0, "HISS": 9.9, "HSE06, relaxed": 9.9}, "range_in_decades": 0.2, "H's_rate_over_D's": 1.2}}}, {"hop": "from H on metal to a hydroxyl", "saddles_on_the_way": 3, "H_moves_Å": [2.89], "film's_change": {"furthest_move": "O by 1.31 Å", "move_over_0.5_Å": "9 O, 5 Zn and 1 Sn", "bonds_broken": "3 Sn–O and 7 Zn–O", "bonds_made": "1 Sn–O and 6 Zn–O"}, "saddle": {"its_unstable_mode_moves_most": "H", "hydrogen": [{"nearest_O_Å": 1.375, "next_O_Å": 2.56, "between_those_O_Å": 2.87, "nearest_O's_metals": "Al at 1.78 Å (4 O), Sn at 2.02 Å (5 O)", "its_metals": "Sn at 1.92 Å (4 O)", "Bader_charge_e": 0.14}], "atoms_within_3.5_Å_of_the_moving_H_xyz": "H 0.00 0.00 0.00; O -0.98 0.96 -0.12; Sn 1.62 -0.86 0.55; Al -0.20 2.18 0.91; O 1.01 1.37 1.91; Zn -0.44 -1.56 -2.23; Zn -0.88 -2.29 1.28; O 1.70 -1.50 -1.67; O -0.87 -2.59 -0.69; O 2.21 1.34 -1.17; O 0.02 0.18 -2.87; O 0.53 -1.32 2.51; Sn -2.67 0.89 -1.23", "imaginary_wavenumber_cm⁻¹": 1024}, "end": {"hydrogen_is": "a hydroxyl", "hydrogen": [{"nearest_O_Å": 1.035, "next_O_Å": 1.56, "between_those_O_Å": 2.54, "nearest_O's_metals": "Al at 1.82 Å (4 O), Sn at 2.07 Å (5 O)", "Bader_charge_e": 0.65}], "trapped_electrons": {"of_the_highest_filled_level": "Sn with 4 O has 25% (and gains 0.95 e), Zn with 3 O has 9% (and gains 0.19 e)", "closest_of_those_metals": "Sn–Zn at 2.80 Å, against 3.38 in the perfect film"}}, "end_over_the_start_eV": {"r²SCAN": -0.44, "HSE06": -0.53, "DD-PBE0": -0.48, "HISS": -0.34, "HSE06, relaxed": -0.5}, "barrier_eV": {"r²SCAN": 0.56, "HSE06": 0.56, "DD-PBE0": 0.63, "HISS": 0.87, "HSE06, relaxed": 0.58}, "barrier's_range_across_methods": {"eV": 0.31, "percent_of_their_mean": 49}, "zero-point_change_eV": -0.07, "other_saddles_that_slow_it": [{"over_r²SCAN's_highest_eV": {"r²SCAN": -0.05, "HSE06": -0.05, "DD-PBE0": -0.11, "HISS": -0.31}, "imaginary_wavenumber_cm⁻¹": 73, "zero-point_change_eV": 0.01, "prefactor_THz": {"100 °C": 12.0, "250 °C": 14.0, "400 °C": 15.0}}], "rates": {"100 °C": {"prefactor_THz": 72.0, "log10_of_the_rate_per_second": {"r²SCAN": 5.9, "HSE06": 6.0, "DD-PBE0": 5.3, "HISS": 2.1, "HSE06, relaxed": 5.7}, "range_in_decades": 3.9, "H's_rate_over_D's": 1.8}, "250 °C": {"prefactor_THz": 32.0, "log10_of_the_rate_per_second": {"r²SCAN": 7.9, "HSE06": 7.9, "DD-PBE0": 7.3, "HISS": 5.1, "HSE06, relaxed": 7.7}, "range_in_decades": 2.8, "H's_rate_over_D's": 1.5}, "400 °C": {"prefactor_THz": 23.0, "log10_of_the_rate_per_second": {"r²SCAN": 8.9, "HSE06": 9.0, "DD-PBE0": 8.5, "HISS": 6.9, "HSE06, relaxed": 8.8}, "range_in_decades": 2.1, "H's_rate_over_D's": 1.4}}, "notes": ["Its rates, and H's over D's (in r²SCAN), count the other saddle given too, while the barrier and the prefactor beside them are those of r²SCAN's highest alone. A height over it is from single points at both saddles, as the search left them, with spin tested only at a narrow gap. Relaxed HSE06 takes HSE06's."]}]}], "note_on_the_runs": "A run of rough relaxations has up to four, with the time of all and the steps of the longest.", "run_times": ["rough r²SCAN relaxations of a search, in our DFT code, 27 runs (166 atoms): 217 to 1,086 s each on 4 vCPUs (AMD EPYC, AMD EPYC 9755, Intel Xeon).", "rough r²SCAN bands, with their saddles and descents, in our DFT code, 116 runs (166 atoms): 124 to 8,825 s each on 4 vCPUs (AMD EPYC, AMD EPYC 9755, Intel Xeon).", "r²SCAN saddle search and single point, in our DFT code, 5 runs (166 atoms): 279 to 355 s each on 8 vCPUs (AMD EPYC 9755, Intel Xeon 6975P-C).", "single points in HSE06, DD-PBE0, HISS, with the search for lower states, in our DFT code, 10 runs (166 atoms): 37 to 59 s each on one H100.", "HSE06 saddle search and single point, in our DFT code, 5 runs (166 atoms): 26 to 37 s each on one H100.", "r²SCAN relaxation and single point, in our DFT code, 5 runs (166 atoms): 251 to 263 s each on 8 vCPUs (AMD EPYC 9755, Intel Xeon, Intel Xeon 6975P-C).", "HSE06 relaxation and single point, in our DFT code, 5 runs (166 atoms): 24 to 35 s each on one H100.", "the whole cell's rough r²SCAN force constants, by finite differences, in our DFT code, 10 runs (166 atoms): 161 to 218 s each on one H100.", "single points in r²SCAN, HSE06, DD-PBE0, HISS, with the search for lower states, in our DFT code, 6 runs (166 atoms): 39 to 68 s each on one H100."]}